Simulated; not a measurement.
{"material": "amorphous Hf₀.₆Sc₀.₄O₁.₈ on Ge", "family": "amorphous insulators on silicon, germanium and other cubic channels", "design": {"channel": "Ge", "host": "Hf", "guest": "Sc", "share": 0.4, "nitrogen": 0}, "what": "one periodic stack of amorphous Hf₀.₆Sc₀.₄O₁.₈ and Ge(001), with two interfaces", "formula": "Hf27Sc18Ge88O97", "method": "A stack is periodic, with two abrupt interfaces on Ge(001), and has no native oxide, interlayer, hydrogen or fixed charge. The insulator has just enough extra anions to take the electrons of the faces' cut bonds. The insulator was melted and quenched between the faces by the learned potential PET-MAD, with every mass set to 25 u, under restraints that keep the channel whole, its back bonds free of anions, the anions apart and the film unpolarised. Then r²SCAN relaxed it for up to about eight steps at one k-point, with the channel's inner planes held, and lined up the two sides by the potentials at their atoms. The insulator's edges are medians over 6 cells of the glass alone, which PET-MAD quenched and r²SCAN relaxed. They are from PBE0 with 1/ε∞ of exact exchange, in one snapshot of PET-MAD's zero-point and 300 K vibrations. The channel's edges are HSE06's at r²SCAN's lattice, with the valence edge raised as spin–orbit coupling raises r²SCAN's. The code is our DFT code, but for the channel's lattice and spin–orbit shift and the glass's ε∞, which are VASP's.", "check_against_measurements": {"summary": "This method failed its check, against internal photoemission from one group on 12 channels and photoemission from seven groups on silicon. Between channels, a change in the insulator's conduction edge over the channel's valence edge was 0.68 eV off (root mean square), where 0.5 was allowed and predicting no change gives 0.70. A change of insulator was 0.69 eV off for electrons, against 0.64, and 0.87 for holes, against 0.92. Without silica, both were about twice as far off as predicting no change. Against internal photoemission, the conduction edges of insulators other than silica lay 0.5 eV too low on silicon, on average, and 0.5 eV too high on germanium. Barriers for holes were 0.7 eV too high on average, and Al₂O₃'s and HfO₂'s on silicon 0.9 to 2.3 eV too high. Nine of the alloy channels weren't compared, SiGe among them. The channel's gap, which the barrier for electrons subtracts, is unchecked, as are the density, the permittivity and the bonds.", "properties": {}}, "caveats": ["The potential feels no long-range field, and it sets where the ions near the interface end up, and so the interface's dipole. Melting eight pairs again in r²SCAN moved their mean barriers by up to 0.7 eV, and the standard errors leave that out.", "A stack has a gap if r²SCAN gives it over 0.3 eV at its one k-point. The others are averaged in, and the mean is unsound if they are the majority.", "By our own rule, a cell is partly crystallised if its cations' strongest Bragg peak is over half a perfect crystal's. Glassy ones have 0.15 to 0.4 of it, and some lie between.", "The hybrid's gaps of these glasses can miss those of real films by about 2 eV either way. Silica's is 9.9 eV against a measured 8.9 (Afanas'ev and Stesmans, 2000)."], "against_photoemission": "This very pair wasn't compared. In the check's HfO₂ on Ge, the insulator's conduction edge over the channel's valence edge is 0.52 eV above one group's measured value, and the barrier for holes is within 0.1 eV of what follows from that group's gap of the insulator. This design may miss by another amount.", "this_stack": {"electron_barrier_ev": 2.406, "hole_barrier_ev": 3.051, "r2scan_gap_at_one_k_point_ev": 0.709}, "mean_of_all_stacks": {"electron_barrier_ev": 2.733, "hole_barrier_ev": 2.723, "percent_with_a_gap": 90.0}, "partly_crystallised": false, "strongest_bragg_peak_of_the_cations": 0.208, "mean_atom_of_the_channel_faces": {"bonds_to_insulator_anions": 2.125, "bonds_to_insulator_cations": 0.062, "bonds_along_the_face": 0.0, "share_with_under_four_bonds": 0.0}, "largest_force_left_ev_angstrom": 0.094, "quench_ps": 13.8, "structure_from_learned_potential": {"lattice_angstrom": [[11.361, 0.0, 0.0], [0.0, 11.361, 0.0], [0.0, 0.0, 32.021]], "sites_fractional": [["Ge", 0.017, 0.0085, 0.4429], ["Ge", 0.221, 0.2221, 0.4495], ["Ge", 0.0289, 0.5115, 0.4427], ["Ge", 0.226, 0.7345, 0.4454], ["Ge", 0.5398, 0.0283, 0.4506], ["Ge", 0.734, 0.2556, 0.4448], ["Ge", 0.5245, 0.5113, 0.4332], ["Ge", 0.7385, 0.7245, 0.4586], ["Ge", 0.125, 0.3621, 0.3989], ["Ge", 0.3799, 0.1231, 0.4069], ["Ge", 0.123, 0.8711, 0.3974], ["Ge", 0.3755, 0.6348, 0.3995], ["Ge", 0.6332, 0.3717, 0.392], ["Ge", 0.8738, 0.1314, 0.4031], ["Ge", 0.6356, 0.8718, 0.4048], ["Ge", 0.8754, 0.6287, 0.4035], ["Ge", 0.996, 0.2476, 0.3549], ["Ge", 0.2559, 0.0013, 0.3576], ["Ge", 0.9959, 0.7481, 0.355], ["Ge", 0.2516, 0.4985, 0.3567], ["Ge", 0.4933, 0.2463, 0.3557], ["Ge", 0.7524, 0.9996, 0.3578], ["Ge", 0.5041, 0.7585, 0.3564], ["Ge", 0.7587, 0.5054, 0.3543], ["Ge", 0.125, 0.125, 0.3104], ["Ge", 0.375, 0.375, 0.3104], ["Ge", 0.125, 0.625, 0.3104], ["Ge", 0.375, 0.875, 0.3104], ["Ge", 0.625, 0.125, 0.3104], ["Ge", 0.875, 0.375, 0.3104], ["Ge", 0.625, 0.625, 0.3104], ["Ge", 0.875, 0.875, 0.3104], ["Ge", 0.0, 0.0, 0.2661], ["Ge", 0.25, 0.25, 0.2661], ["Ge", 0.0, 0.5, 0.2661], ["Ge", 0.25, 0.75, 0.2661], ["Ge", 0.5, 0.0, 0.2661], ["Ge", 0.75, 0.25, 0.2661], ["Ge", 0.5, 0.5, 0.2661], ["Ge", 0.75, 0.75, 0.2661], ["Ge", 0.125, 0.375, 0.2217], ["Ge", 0.375, 0.125, 0.2217], ["Ge", 0.125, 0.875, 0.2217], ["Ge", 0.375, 0.625, 0.2217], ["Ge", 0.625, 0.375, 0.2217], ["Ge", 0.875, 0.125, 0.2217], ["Ge", 0.625, 0.875, 0.2217], ["Ge", 0.875, 0.625, 0.2217], ["Ge", 0.0, 0.25, 0.1774], ["Ge", 0.25, 0.0, 0.1774], ["Ge", 0.0, 0.75, 0.1774], ["Ge", 0.25, 0.5, 0.1774], ["Ge", 0.5, 0.25, 0.1774], ["Ge", 0.75, 0.0, 0.1774], ["Ge", 0.5, 0.75, 0.1774], ["Ge", 0.75, 0.5, 0.1774], ["Ge", 0.125, 0.125, 0.133], ["Ge", 0.375, 0.375, 0.133], ["Ge", 0.125, 0.625, 0.133], ["Ge", 0.375, 0.875, 0.133], ["Ge", 0.625, 0.125, 0.133], ["Ge", 0.875, 0.375, 0.133], ["Ge", 0.625, 0.625, 0.133], ["Ge", 0.875, 0.875, 0.133], ["Ge", 0.0046, 0.9903, 0.0882], ["Ge", 0.2436, 0.2579, 0.0876], ["Ge", 0.0045, 0.4928, 0.0886], ["Ge", 0.2494, 0.7495, 0.0877], ["Ge", 0.4945, 0.0085, 0.0904], ["Ge", 0.7524, 0.2457, 0.0845], ["Ge", 0.5068, 0.4964, 0.0845], ["Ge", 0.744, 0.7589, 0.0869], ["Ge", 0.1231, 0.3726, 0.0374], ["Ge", 0.3658, 0.1263, 0.0466], ["Ge", 0.1143, 0.8574, 0.0409], ["Ge", 0.3855, 0.6409, 0.0426], ["Ge", 0.6226, 0.3589, 0.0349], ["Ge", 0.8879, 0.1135, 0.0428], ["Ge", 0.6197, 0.9024, 0.0438], ["Ge", 0.8759, 0.6219, 0.0501], ["Ge", 0.0343, 0.1953, 0.993], ["Ge", 0.2437, 0.9949, 0.0059], ["Ge", 0.008, 0.7016, 0.9952], ["Ge", 0.2552, 0.5176, 0.9984], ["Ge", 0.4532, 0.2529, 0.9907], ["Ge", 0.7517, 0.0144, 0.9949], ["Ge", 0.4717, 0.8182, 0.9967], ["Ge", 0.7703, 0.4938, 0.0031], ["O", 0.3535, 0.6112, 0.7985], ["O", 0.9243, 0.6509, 0.6317], ["O", 0.0103, 0.4602, 0.4956], ["O", 0.4208, 0.2047, 0.9365], ["O", 0.9975, 0.4106, 0.6513], ["O", 0.5491, 0.7771, 0.95], ["O", 0.5775, 0.5057, 0.821], ["O", 0.1646, 0.4094, 0.928], ["O", 0.2757, 0.7036, 0.728], ["O", 0.1549, 0.5947, 0.654], ["O", 0.13, 0.6175, 0.9744], ["Sc", 0.3194, 0.6639, 0.6657], ["Sc", 0.6794, 0.1204, 0.7184], ["O", 0.6764, 0.0083, 0.7725], ["O", 0.4899, 0.1285, 0.8123], ["Sc", 0.9345, 0.9629, 0.6954], ["O", 0.5569, 0.4235, 0.738], ["Hf", 0.3903, 0.3824, 0.7143], ["O", 0.0208, 0.9054, 0.8441], ["O", 0.3563, 0.7245, 0.6093], ["O", 0.7352, 0.1231, 0.9565], ["O", 0.0288, 0.6383, 0.8082], ["O", 0.4854, 0.4428, 0.4801], ["O", 0.8065, 0.5391, 0.8225], ["O", 0.7167, 0.4738, 0.6511], ["Sc", 0.0064, 0.7052, 0.6832], ["O", 0.5829, 0.7845, 0.8034], ["Hf", 0.6957, 0.8666, 0.6357], ["O", 0.7026, 0.3132, 0.8372], ["O", 0.0277, 0.0839, 0.6572], ["O", 0.553, 0.9214, 0.6035], ["O", 0.6173, 0.6177, 0.4663], ["Hf", 0.3439, 0.3762, 0.916], ["Hf", 0.4356, 0.1402, 0.875], ["O", 0.2747, 0.2486, 0.8642], ["O", 0.2211, 0.8146, 0.7911], ["O", 0.8651, 0.7787, 0.716], ["O", 0.26, 0.4777, 0.7352], ["O", 0.6292, 0.6098, 0.8944], ["O", 0.2698, 0.317, 0.6744], ["Sc", 0.888, 0.6295, 0.7649], ["Hf", 0.6132, 0.5688, 0.696], ["O", 0.3416, 0.9919, 0.8686], ["O", 0.0163, 0.5528, 0.8861], ["O", 0.0817, 0.8638, 0.6991], ["O", 0.0437, 0.5874, 0.7289], ["O", 0.6662, 0.5339, 0.5557], ["O", 0.2346, 0.8035, 0.4948], ["O", 0.9624, 0.226, 0.9438], ["Hf", 0.1896, 0.2557, 0.81], ["O", 0.9277, 0.0513, 0.7532], ["Hf", 0.6236, 0.4251, 0.8806], ["Hf", 0.1865, 0.4622, 0.5233], ["O", 0.0224, 0.8485, 0.5619], ["O", 0.7435, 0.3565, 0.9191], ["O", 0.7104, 0.8434, 0.4959], ["Hf", 0.6739, 0.1384, 0.8189], ["O", 0.2465, 0.07, 0.7248], ["O", 0.4951, 0.9817, 0.5], ["Hf", 0.243, 0.8828, 0.7264], ["O", 0.6366, 0.1473, 0.4648], ["Sc", 0.9229, 0.2474, 0.7443], ["Sc", 0.8369, 0.4859, 0.5174], ["Sc", 0.4391, 0.7492, 0.7721], ["O", 0.8067, 0.7561, 0.878], ["O", 0.2383, 0.3179, 0.4917], ["Sc", 0.19, 0.5967, 0.9074], ["Hf", 0.1282, 0.9547, 0.5322], ["Hf", 0.7981, 0.2007, 0.9056], ["O", 0.8121, 0.2163, 0.6922], ["O", 0.2911, 0.0725, 0.6364], ["O", 0.9798, 0.9247, 0.4881], ["O", 0.9254, 0.7127, 0.9486], ["O", 0.1339, 0.3986, 0.5748], ["Hf", 0.0509, 0.5295, 0.605], ["Hf", 0.2042, 0.9028, 0.8445], ["Sc", 0.9819, 0.7279, 0.8619], ["Hf", 0.6952, 0.837, 0.7521], ["O", 0.563, 0.7248, 0.7261], ["O", 0.7365, 0.5619, 0.7405], ["Hf", 0.9267, 0.0685, 0.5988], ["O", 0.6878, 0.6004, 0.9736], ["O", 0.0675, 0.0869, 0.5626], ["Sc", 0.3663, 0.9249, 0.6192], ["Hf", 0.4065, 0.1025, 0.7571], ["O", 0.4405, 0.5291, 0.6785], ["Hf", 0.1863, 0.6084, 0.7752], ["O", 0.665, 0.6973, 0.6513], ["O", 0.7498, 0.7679, 0.5805], ["O", 0.4778, 0.736, 0.5318], ["O", 0.5074, 0.1727, 0.7155], ["O", 0.8401, 0.6635, 0.4998], ["O", 0.405, 0.9252, 0.7564], ["Hf", 0.752, 0.7395, 0.9365], ["Sc", 0.9703, 0.4422, 0.8272], ["O", 0.8603, 0.9351, 0.6386], ["Sc", 0.4008, 0.4573, 0.8224], ["O", 0.7782, 0.8891, 0.9646], ["O", 0.6188, 0.1312, 0.8802], ["O", 0.9001, 0.4562, 0.9757], ["O", 0.3527, 0.9091, 0.9772], ["Hf", 0.8641, 0.8381, 0.5355], ["O", 0.0114, 0.2315, 0.8037], ["O", 0.3327, 0.2735, 0.7704], ["O", 0.835, 0.1002, 0.8481], ["O", 0.6915, 0.9463, 0.6947], ["O", 0.3324, 0.5653, 0.9493], ["O", 0.7787, 0.3553, 0.4828], ["Sc", 0.5167, 0.5997, 0.9445], ["Hf", 0.5229, 0.5661, 0.5228], ["Sc", 0.5791, 0.8816, 0.5384], ["O", 0.5152, 0.4308, 0.9319], ["O", 0.1423, 0.6228, 0.5581], ["O", 0.1368, 0.0908, 0.4696], ["O", 0.3413, 0.3649, 0.9845], ["O", 0.2717, 0.9021, 0.5652], ["O", 0.4716, 0.3328, 0.8649], ["O", 0.7228, 0.236, 0.7661], ["Hf", 0.1855, 0.1546, 0.6735], ["O", 0.8873, 0.4908, 0.5773], ["Hf", 0.9774, 0.0552, 0.8127], ["O", 0.3477, 0.5459, 0.5369], ["Sc", 0.1192, 0.4301, 0.6967], ["O", 0.1622, 0.0662, 0.8136], ["O", 0.1549, 0.4325, 0.8083], ["Hf", 0.7638, 0.5988, 0.607], ["Sc", 0.6926, 0.6766, 0.8361], ["Sc", 0.84, 0.3314, 0.6454], ["O", 0.8057, 0.7645, 0.7935], ["O", 0.3201, 0.5101, 0.8734], ["Hf", 0.7056, 0.4189, 0.7816], ["O", 0.8911, 0.4099, 0.7683], ["O", 0.1576, 0.5951, 0.4608], ["O", 0.9348, 0.329, 0.8738], ["O", 0.0784, 0.2707, 0.7182], ["Hf", 0.9892, 0.4077, 0.925], ["O", 0.1622, 0.7552, 0.8799], ["O", 0.8103, 0.9873, 0.5587], ["O", 0.3308, 0.8508, 0.6743], ["O", 0.8464, 0.2167, 0.6022], ["Hf", 0.2935, 0.7201, 0.5524], ["O", 0.1484, 0.0927, 0.9762]]}, "structure_after_r2scan": {"lattice_angstrom": [[11.361, 0.0, 0.0], [0.0, 11.361, 0.0], [0.0, 0.0, 32.021]], "sites_fractional": [["Ge", 0.0179, 0.0065, 0.4416], ["Ge", 0.2192, 0.2235, 0.4486], ["Ge", 0.0292, 0.5123, 0.4412], ["Ge", 0.2263, 0.7354, 0.4445], ["Ge", 0.5384, 0.0305, 0.4491], ["Ge", 0.7335, 0.2553, 0.4435], ["Ge", 0.5241, 0.5092, 0.433], ["Ge", 0.7349, 0.7281, 0.4562], ["Ge", 0.1239, 0.3617, 0.3984], ["Ge", 0.3793, 0.1254, 0.4071], ["Ge", 0.1234, 0.8706, 0.3965], ["Ge", 0.3774, 0.6346, 0.4], ["Ge", 0.6329, 0.3721, 0.3914], ["Ge", 0.8749, 0.1313, 0.4034], ["Ge", 0.6337, 0.8737, 0.4046], ["Ge", 0.8747, 0.6291, 0.4039], ["Ge", 0.9956, 0.2471, 0.3541], ["Ge", 0.2565, 0.0024, 0.3569], ["Ge", 0.9951, 0.7469, 0.3543], ["Ge", 0.252, 0.499, 0.3564], ["Ge", 0.4929, 0.2463, 0.3549], ["Ge", 0.7524, 0.9995, 0.3573], ["Ge", 0.5046, 0.7583, 0.3558], ["Ge", 0.7592, 0.5058, 0.3536], ["Ge", 0.125, 0.125, 0.3104], ["Ge", 0.375, 0.375, 0.3104], ["Ge", 0.125, 0.625, 0.3104], ["Ge", 0.375, 0.875, 0.3104], ["Ge", 0.625, 0.125, 0.3104], ["Ge", 0.875, 0.375, 0.3104], ["Ge", 0.625, 0.625, 0.3104], ["Ge", 0.875, 0.875, 0.3104], ["Ge", 0.0, 0.0, 0.2661], ["Ge", 0.25, 0.25, 0.2661], ["Ge", 0.0, 0.5, 0.2661], ["Ge", 0.25, 0.75, 0.2661], ["Ge", 0.5, 0.0, 0.2661], ["Ge", 0.75, 0.25, 0.2661], ["Ge", 0.5, 0.5, 0.2661], ["Ge", 0.75, 0.75, 0.2661], ["Ge", 0.125, 0.375, 0.2217], ["Ge", 0.375, 0.125, 0.2217], ["Ge", 0.125, 0.875, 0.2217], ["Ge", 0.375, 0.625, 0.2217], ["Ge", 0.625, 0.375, 0.2217], ["Ge", 0.875, 0.125, 0.2217], ["Ge", 0.625, 0.875, 0.2217], ["Ge", 0.875, 0.625, 0.2217], ["Ge", 0.0, 0.25, 0.1774], ["Ge", 0.25, 0.0, 0.1774], ["Ge", 0.0, 0.75, 0.1774], ["Ge", 0.25, 0.5, 0.1774], ["Ge", 0.5, 0.25, 0.1774], ["Ge", 0.75, 0.0, 0.1774], ["Ge", 0.5, 0.75, 0.1774], ["Ge", 0.75, 0.5, 0.1774], ["Ge", 0.125, 0.125, 0.133], ["Ge", 0.375, 0.375, 0.133], ["Ge", 0.125, 0.625, 0.133], ["Ge", 0.375, 0.875, 0.133], ["Ge", 0.625, 0.125, 0.133], ["Ge", 0.875, 0.375, 0.133], ["Ge", 0.625, 0.625, 0.133], ["Ge", 0.875, 0.875, 0.133], ["Ge", 0.003, 0.9909, 0.0888], ["Ge", 0.2435, 0.2587, 0.0876], ["Ge", 0.004, 0.4919, 0.0889], ["Ge", 0.2492, 0.7495, 0.0882], ["Ge", 0.4953, 0.0077, 0.0908], ["Ge", 0.7509, 0.2458, 0.0849], ["Ge", 0.5049, 0.4975, 0.0847], ["Ge", 0.7434, 0.7595, 0.0878], ["Ge", 0.1209, 0.3715, 0.0366], ["Ge", 0.3657, 0.1256, 0.0472], ["Ge", 0.1114, 0.8562, 0.0419], ["Ge", 0.3826, 0.6391, 0.0425], ["Ge", 0.6193, 0.3585, 0.035], ["Ge", 0.8842, 0.1121, 0.0431], ["Ge", 0.6185, 0.9, 0.0435], ["Ge", 0.8711, 0.6195, 0.0516], ["Ge", 0.0311, 0.1941, 0.9941], ["Ge", 0.2407, 0.9948, 0.0081], ["Ge", 0.0027, 0.6993, 0.9981], ["Ge", 0.2503, 0.5182, 0.9994], ["Ge", 0.4489, 0.2518, 0.9913], ["Ge", 0.7477, 0.0141, 0.9948], ["Ge", 0.4672, 0.8163, 0.9979], ["Ge", 0.7647, 0.4943, 0.0042], ["O", 0.3456, 0.6124, 0.799], ["O", 0.9204, 0.651, 0.6319], ["O", 0.0079, 0.4658, 0.4945], ["O", 0.4185, 0.2007, 0.9375], ["O", 0.9925, 0.4105, 0.6493], ["O", 0.5437, 0.7748, 0.9512], ["O", 0.5674, 0.5015, 0.8212], ["O", 0.157, 0.4075, 0.9292], ["O", 0.2716, 0.7044, 0.728], ["O", 0.152, 0.5925, 0.6539], ["O", 0.1238, 0.6174, 0.9759], ["Sc", 0.3128, 0.6659, 0.6652], ["Sc", 0.6761, 0.1062, 0.7199], ["O", 0.6804, 0.9987, 0.7736], ["O", 0.4861, 0.1225, 0.8129], ["Sc", 0.9355, 0.9953, 0.6907], ["O", 0.5489, 0.4145, 0.7381], ["Hf", 0.3821, 0.3864, 0.7148], ["O", 0.0142, 0.9047, 0.8448], ["O", 0.3532, 0.727, 0.6088], ["O", 0.7263, 0.1301, 0.9595], ["O", 0.0191, 0.6273, 0.8085], ["O", 0.4859, 0.4431, 0.4803], ["O", 0.7955, 0.5281, 0.8251], ["O", 0.7187, 0.4674, 0.6517], ["Sc", 0.9919, 0.711, 0.6842], ["O", 0.5796, 0.7765, 0.8018], ["Hf", 0.6932, 0.8617, 0.6352], ["O", 0.6914, 0.3068, 0.8372], ["O", 0.032, 0.0899, 0.6511], ["O", 0.5516, 0.9185, 0.6039], ["O", 0.6156, 0.6196, 0.4655], ["Hf", 0.3354, 0.3718, 0.9169], ["Hf", 0.4308, 0.1361, 0.8758], ["O", 0.2674, 0.2432, 0.8668], ["O", 0.1983, 0.8095, 0.7901], ["O", 0.847, 0.7527, 0.717], ["O", 0.2517, 0.4779, 0.7362], ["O", 0.6194, 0.6061, 0.8949], ["O", 0.2662, 0.3194, 0.6743], ["Sc", 0.8801, 0.6177, 0.7641], ["Hf", 0.6097, 0.5646, 0.6952], ["O", 0.3349, 0.9891, 0.8679], ["O", 0.0081, 0.5516, 0.8876], ["O", 0.0639, 0.8713, 0.7008], ["O", 0.0382, 0.5877, 0.7284], ["O", 0.6631, 0.5356, 0.5554], ["O", 0.2328, 0.8055, 0.4939], ["O", 0.958, 0.2242, 0.9453], ["Hf", 0.1848, 0.2539, 0.8123], ["O", 0.9279, 0.0521, 0.7539], ["Hf", 0.6148, 0.422, 0.881], ["Hf", 0.1842, 0.466, 0.5216], ["O", 0.0112, 0.871, 0.5646], ["O", 0.735, 0.354, 0.9192], ["O", 0.7085, 0.8458, 0.4947], ["Hf", 0.6696, 0.1321, 0.8193], ["O", 0.2398, 0.069, 0.7226], ["O", 0.4932, 0.9842, 0.4988], ["Hf", 0.229, 0.8819, 0.7264], ["O", 0.6368, 0.1469, 0.4639], ["Sc", 0.9179, 0.2453, 0.7458], ["Sc", 0.8341, 0.49, 0.5153], ["Sc", 0.4343, 0.7454, 0.7701], ["O", 0.8017, 0.7474, 0.8794], ["O", 0.2337, 0.3208, 0.4906], ["Sc", 0.1812, 0.5946, 0.9085], ["Hf", 0.1255, 0.9612, 0.5307], ["Hf", 0.7888, 0.1979, 0.9065], ["O", 0.8187, 0.1911, 0.6919], ["O", 0.2961, 0.0774, 0.6351], ["O", 0.9797, 0.9232, 0.4872], ["O", 0.9145, 0.7137, 0.9533], ["O", 0.134, 0.4043, 0.5738], ["Hf", 0.0493, 0.5336, 0.6038], ["Hf", 0.1964, 0.8982, 0.844], ["Sc", 0.973, 0.7252, 0.8598], ["Hf", 0.6954, 0.8257, 0.752], ["O", 0.5577, 0.7204, 0.7245], ["O", 0.7224, 0.5558, 0.7428], ["Hf", 0.923, 0.0625, 0.5929], ["O", 0.6809, 0.6, 0.9748], ["O", 0.0644, 0.0973, 0.5581], ["Sc", 0.3632, 0.9242, 0.6187], ["Hf", 0.3964, 0.0983, 0.7583], ["O", 0.4352, 0.5293, 0.6793], ["Hf", 0.1782, 0.6093, 0.7753], ["O", 0.6593, 0.6916, 0.6503], ["O", 0.7536, 0.7656, 0.5812], ["O", 0.4786, 0.7407, 0.5319], ["O", 0.5048, 0.1534, 0.7173], ["O", 0.8382, 0.6687, 0.4987], ["O", 0.3891, 0.9206, 0.7586], ["Hf", 0.7449, 0.7401, 0.9377], ["Sc", 0.963, 0.4386, 0.8283], ["O", 0.8549, 0.9417, 0.6381], ["Sc", 0.3903, 0.4579, 0.8235], ["O", 0.7696, 0.8972, 0.9603], ["O", 0.6151, 0.1265, 0.8811], ["O", 0.8925, 0.455, 0.9763], ["O", 0.3488, 0.908, 0.9791], ["Hf", 0.8609, 0.8356, 0.5339], ["O", 0.0067, 0.2327, 0.8047], ["O", 0.3248, 0.2696, 0.7716], ["O", 0.8308, 0.0988, 0.8488], ["O", 0.6869, 0.9353, 0.695], ["O", 0.3249, 0.562, 0.9502], ["O", 0.7766, 0.3579, 0.4811], ["Sc", 0.5102, 0.5968, 0.9456], ["Hf", 0.5221, 0.5707, 0.5216], ["Sc", 0.5815, 0.8894, 0.5375], ["O", 0.5077, 0.4283, 0.9324], ["O", 0.1397, 0.6301, 0.5578], ["O", 0.137, 0.0897, 0.4684], ["O", 0.3353, 0.3608, 0.9851], ["O", 0.2656, 0.9049, 0.5651], ["O", 0.4628, 0.329, 0.8652], ["O", 0.72, 0.2298, 0.7659], ["Hf", 0.1882, 0.1577, 0.6709], ["O", 0.888, 0.4985, 0.5745], ["Hf", 0.9734, 0.0549, 0.8133], ["O", 0.3447, 0.5516, 0.5338], ["Sc", 0.1109, 0.433, 0.6956], ["O", 0.1575, 0.0641, 0.8135], ["O", 0.1534, 0.4301, 0.8101], ["Hf", 0.7618, 0.5938, 0.6068], ["Sc", 0.6867, 0.6702, 0.8367], ["Sc", 0.841, 0.3194, 0.646], ["O", 0.8044, 0.7542, 0.7955], ["O", 0.3126, 0.5078, 0.875], ["Hf", 0.6948, 0.4119, 0.7823], ["O", 0.883, 0.4095, 0.7682], ["O", 0.1577, 0.5961, 0.4596], ["O", 0.9269, 0.3267, 0.8749], ["O", 0.0671, 0.2716, 0.7158], ["Hf", 0.9818, 0.4054, 0.9261], ["O", 0.155, 0.7503, 0.8786], ["O", 0.7961, 0.9849, 0.5559], ["O", 0.3129, 0.8526, 0.6733], ["O", 0.8445, 0.2119, 0.6008], ["Hf", 0.2938, 0.7241, 0.551], ["O", 0.1453, 0.0922, 0.9781]]}, "definitions": "The barrier for holes is the channel's valence edge less the insulator's, and that for electrons is the insulator's conduction edge less the channel's. By our own rule, the glass's valence edge passes over one filled level for every 20 anions, which in oxides usually puts it 0.2 to 0.7 eV under the highest, and with nitrogen can put it further. Its conduction edge passes over up to as many empty levels that are spread over fewer than ten atoms.", "run_times": ["r²SCAN and HSE06 on the channel's crystal in our DFT code (8 atoms): 44 s on 16 vCPUs (Intel Xeon).", "melt, quench and vibrations of the glass with PET-MAD, 6 runs (98 atoms): 1,134 to 1,281 s each on 4 vCPUs (Intel Xeon).", "r²SCAN relaxation of the glass in our DFT code, 6 runs (98 atoms): 154 to 332 s each on 16 vCPUs (AMD EPYC, Intel Xeon).", "levels of the glass in our DFT code, once with HSE06 and twice with dielectric-dependent PBE0, 6 runs (98 atoms): 350 to 711 s each on 16 vCPUs (AMD EPYC, Intel Xeon).", "melt and quench of the insulator on the channel with PET-MAD, 10 runs (230 atoms): 973 to 1,618 s each on 16 vCPUs (AMD EPYC).", "r²SCAN relaxation of the stack in our DFT code, 10 runs (230 atoms): 414 to 896 s each on 16 vCPUs (AMD EPYC, Intel Xeon)."]}